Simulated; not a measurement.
{"formula": "Hf3TiO8", "space_group": "I-42m", "property": "a calculation that gave no result", "of": {"calculation": "a search for hops in a learned potential", "settings": {"ion": "O", "by": "interstitial"}}, "method": {"name": "a search for hops in a learned potential, for the crystal as relaxed in r²SCAN", "program": "UPET 0.3.1, and the DFT code"}, "notes": ["The remaining notes are on the crystal's structure and ground state.", "In a wide-gap oxide of Ti, V, Nb, Ta, Mo or W, the gap in r²SCAN is typically 0 to 15% below the measured edge of absorption, by our tests."], "structure": {"cell": {"a": 5.012, "c": 10.408}, "sites": [["Hf", "2a", 0, 0, 0], ["Hf", "4d", 0, 0.5, 0.25], ["Ti", "2b", 0, 0, 0.5], ["O", "8i", 0.208, 0.208, 0.1572], ["O", "8i", 0.2238, 0.2238, 0.4084]], "relaxed_in": "r²SCAN", "starting_structure": "an ordered model of a disordered alloy, made by putting other elements into a structure from the Materials Project or the Crystallography Open Database and relaxing it with the learned potential PET-OMat"}, "ground_state": {"method": "r²SCAN", "program": "dft", "energy_above_hull_meV_per_atom": 35, "magnetic_order": "none"}, "notes_on_the_results": {"notes": ["No barrier is given for interstitial O, since the search in the learned potential failed to reach the saddle of a hop that may decide the barrier, and a second search, in PET-OMat, gave no sound path either. So DFT had no sound path to calculate. The search ran in the learned potential PET-MAD, in a supercell of 96 atoms that repeats every 10.0 Å, with the crystal's lattice held. The interstitial and its saddles were then relaxed again in a cell of 192 atoms (12.6 Å), whose energies are given. The potential has no notion of charge. The interstitial can rest in several forms. Form A is at (0.23, 0.57, 0.08), with 1 Ti at 1.92 Å and 1 O at 1.45 Å. Form B, which is 0.12 eV higher, is a pair of O atoms 1.45 Å apart that share one O2 site. Form C, which is 0.36 eV higher, is at (0.24, 0.43, 0.14), with 1 Hf at 2.02 Å, 1 Ti at 2.04 Å and 1 O at 1.46 Å. Form D, which is 0.49 eV higher, is a pair of O atoms 1.44 Å apart that share one O2 site. Energies are counted from the interstitial's lowest form. The interstitial's lowest hop is one from form B to form B, in which 3 atoms move together, by 1.80, 0.77 and 0.77 Å, with its saddle at 1.44 eV in the smaller cell. A saddle that is given only for the smaller cell couldn't be followed into the larger. Of 40 candidate hops, 1 was followed to a saddle. Halfway along, and roughly relaxed by the potential in the smaller cell, 2 hops whose saddles weren't reached lie at 0.42 eV (though its saddle is probably over 0.46) and 0.57 eV. The search broke down there, so that is no result. One of their bands had its highest image at 12.78 eV when given up, which is no result either. The search was then repeated with PET-OMat as the potential. As the potential relaxes them, without DFT, the hops that it followed to a saddle cross the crystal along ⟨110⟩ at 1.15 eV, which is at best an upper limit. That figure doesn't count as a value. Halfway along, and roughly relaxed by the potential in the smaller cell, 3 hops whose saddles weren't reached lie at 0.20 eV (though its saddle is probably over 0.32), 0.49 eV and 0.52 eV. The search broke down there, so that is no result. One of their bands had its highest image at 14.40 eV when given up, which is no result either. Every barrier, place, length and energy here, but the perfect crystal's, comes from structures that the learned potential relaxed and DFT didn't. Fixed settings of the search for hops, unless a run says otherwise: BFGS relaxes the defect's forms to 0.015 eV/Å or for 150 steps, whichever comes first. A band starts with 5 to 9 images between its ends, and has springs of 1 eV/Å² and the improved tangent. FIRE moves it to 0.3 eV/Å or for 25 steps, and then, with its top image climbing and looser limits for the others, to 0.04 eV/Å or for 80 steps. A band that passes a resting place is split there. A top image that hasn't settled is then moved on its own, by BFGS. A hop is given up if its ends relax to other places, if over 0.12 eV/Å is left on its top image, or if an atom jumps over 2.2 Å between images. In a larger cell BFGS relaxes each form and saddle to 0.01 eV/Å or for 110 steps, with a saddle kept from moving along its band. Any band still running 120 minutes into the search is stopped, and so is any relaxation at 180 minutes. Within one search, any second potential only recalculates the energies, with no atom moved, and its figures aren't given here."]}, "run_times": {"this_calculation": ["The learned potential PET-MAD, relaxations and nudged elastic bands for an interstitial's hops (97 atoms, at least 1 path, minima and saddles relaxed again with 193 atoms): 66 min on 16 vCPUs (AMD EPYC).", "The learned potential PET-OMat, relaxations and nudged elastic bands for an interstitial's hops (97 atoms, at least 3 paths, minima and saddles relaxed again with 193 atoms): 36 min on 16 vCPUs (Intel Xeon).", "Together these used 27 vCPU-hours."]}}